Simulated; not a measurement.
{"series": "Binding of L, with a charge of −1, to give In(III) with 6 × L, at a net charge of −3", "what_changes": "the ligand L", "about": "These values are gathered from the members' own records, and the series may have further members that aren't given here. A pair of members is compared in the methods that have both. The methods disagree on it if two put it in opposite orders, each by more than any stated margin, and it's otherwise too close to tell if one is within that margin. Signs are counted likewise. A percentage is null where the mean size is within the margin. Agreement between methods doesn't show that they're right.", "quantities": [{"quantity": "log₁₀ K of binding, with 12 outer waters", "methods_and_checks": ["Single points in def2-TZVPD and SMD water, with any CCSD(T) in a local approximation (DLPNO) and near its basis limit, on B3LYP-D4's structures and vibrations of the lowest forms that a learned potential proposed, at 25 °C. Any CCSD(T) has ωB97M-V's outer waters. All methods share their arrangements, which scatter by about 6 kJ/mol a solute, so small differences between members may be chance. Against 553 binding constants that were measured, or follow from measured constants, ωB97M-V's values with 12 outer waters were 2.5 powers of ten off on average (50% of their mean size), with a mean error of +1.8. The other methods' average misses were: PBE0-D3(BJ) 3.3, r²SCAN-D4 2.9, CCSD(T) 2.5 (on 131). Between like-charged cases that differ only in the ion or the ligand, the 2741 changes were off by 67% of their measured mean size, and 92% of the 1754 of a power of ten or more had the right sign. Within one oxidation state, the 2708 changes were off by 67% of their measured mean size, and 92% of the 1736 of a power of ten or more had the right sign. The check of ωB97M-V, whose marks were 2 powers of ten, 50% and 85%, was missed."], "members": [{"member": "chloride, as Cl⁻", "note": "[InCl₅(H₂O)]²⁻ + Cl⁻ ⇌ [InCl₆]³⁻ + H₂O.", "ωB97M-V": -3.9, "PBE0-D3(BJ)": -4.8, "r²SCAN-D4": -5.6}, {"member": "fluoride, as F⁻", "note": "[InF₅(H₂O)]²⁻ + F⁻ ⇌ [InF₆]³⁻ + H₂O.", "ωB97M-V": -2.4, "PBE0-D3(BJ)": -2.6, "r²SCAN-D4": -2.9}], "agreement": {"margin": 0.5, "all methods": {"on_each_member's_sign": {"agree": 2, "disagree": 0}, "on_each_pair's_order": {"agree": 1, "disagree": 0}}, "PBE0-D3(BJ) against ωB97M-V": {"on_each_member's_sign": {"agree": 2, "disagree": 0}, "on_each_pair's_order": {"agree": 1, "disagree": 0}, "mean_difference": -0.55, "mean_absolute_difference_as_percent_of_the_mean_size": 17.5, "mean_absolute_difference_in_changes_between_members_as_percent_of_their_mean_size": 46.7}, "r²SCAN-D4 against ωB97M-V": {"on_each_member's_sign": {"agree": 2, "disagree": 0}, "on_each_pair's_order": {"agree": 1, "disagree": 0}, "mean_difference": -1.1, "mean_absolute_difference_as_percent_of_the_mean_size": 34.9, "mean_absolute_difference_in_changes_between_members_as_percent_of_their_mean_size": 80.0}}}, {"quantity": "log₁₀ K of binding, with no outer waters", "methods_and_checks": ["Single points in def2-TZVPD and SMD water, with any CCSD(T) in a local approximation (DLPNO) and near its basis limit, on B3LYP-D4's structures and vibrations of the lowest forms that a learned potential proposed, at 25 °C. Each species' form was chosen by ωB97M-V, allowing for outer waters, and so needn't be its lowest without them, or in another method. Against 553 binding constants that were measured, or follow from measured constants, ωB97M-V's values with no outer waters were 9.3 powers of ten off on average (185% of their mean size), with a mean error of +9.3. The other methods' average misses were: PBE0-D3(BJ) 10.0, r²SCAN-D4 10.1, LC-ωPBE-D3(BJ) 10.4, CCSD(T) 9.1 (on 188). Between like-charged cases that differ only in the ion or the ligand, the 2741 changes were off by 121% of their measured mean size, and 93% of the 1754 of a power of ten or more had the right sign. Within one oxidation state, the 2708 changes were off by 120% of their measured mean size, and 93% of the 1736 of a power of ten or more had the right sign. The check of ωB97M-V, whose marks were 2 powers of ten, 50% and 85%, was missed."], "members": [{"member": "chloride, as Cl⁻", "note": "[InCl₅(H₂O)]²⁻ + Cl⁻ ⇌ [InCl₆]³⁻ + H₂O.", "ωB97M-V": -1.2, "PBE0-D3(BJ)": -1.2, "r²SCAN-D4": -1.3, "LC-ωPBE-D3(BJ)": -1.5}, {"member": "fluoride, as F⁻", "note": "[InF₅(H₂O)]²⁻ + F⁻ ⇌ [InF₆]³⁻ + H₂O.", "ωB97M-V": 7.7, "PBE0-D3(BJ)": 7.4, "r²SCAN-D4": 8.4, "LC-ωPBE-D3(BJ)": 7.2}], "agreement": {"margin": 0.5, "all methods": {"on_each_member's_sign": {"agree": 2, "disagree": 0}, "on_each_pair's_order": {"agree": 1, "disagree": 0}}, "PBE0-D3(BJ) against ωB97M-V": {"on_each_member's_sign": {"agree": 2, "disagree": 0}, "on_each_pair's_order": {"agree": 1, "disagree": 0}, "mean_difference": -0.15, "mean_absolute_difference_as_percent_of_the_mean_size": 3.4, "mean_absolute_difference_in_changes_between_members_as_percent_of_their_mean_size": 3.4}, "r²SCAN-D4 against ωB97M-V": {"on_each_member's_sign": {"agree": 2, "disagree": 0}, "on_each_pair's_order": {"agree": 1, "disagree": 0}, "mean_difference": 0.3, "mean_absolute_difference_as_percent_of_the_mean_size": 9.0, "mean_absolute_difference_in_changes_between_members_as_percent_of_their_mean_size": 9.0}, "LC-ωPBE-D3(BJ) against ωB97M-V": {"on_each_member's_sign": {"agree": 2, "disagree": 0}, "on_each_pair's_order": {"agree": 1, "disagree": 0}, "mean_difference": -0.4, "mean_absolute_difference_as_percent_of_the_mean_size": 9.0, "mean_absolute_difference_in_changes_between_members_as_percent_of_their_mean_size": 2.2}}}, {"quantity": "the product's shortest bond from the centre to that ligand, in Å", "methods_and_checks": ["B3LYP-D4 in C-PCM water, with no outer waters. Each species' form was chosen by ωB97M-V, allowing for outer waters, and so needn't be its lowest without them, or in another method."], "members": [{"member": "chloride, as Cl⁻", "note": "In [InCl₆]³⁻.", "B3LYP-D4": 2.591}, {"member": "fluoride, as F⁻", "note": "In [InF₆]³⁻.", "B3LYP-D4": 2.121}]}]}